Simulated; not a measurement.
{"formula": "HfFe2Pd9", "space_group": "P4/mmm", "property": "plasma frequency and Fermi velocity", "method": {"name": "r²SCAN", "program": "The DFT code and BoltzTraP2 26.3.1", "known_error": "In our tests on 28 metals, its plasma frequencies missed the measured ones by 13% in the median and were mostly too high, most of all in the magnets Fe and FeSn, at 1.7 and 2.6 times the measured."}, "notes": ["BoltzTraP2 interpolated the bands from 1836 irreducible k-points. The sums over the Fermi surface are at 300 K, without spin–orbit coupling. The plasma frequency is Drude's, unscreened. All electrons are taken to have one mean free path λ, which isn't calculated. Correlations that make electrons heavier are left out.", "These are the figures of the magnetic order that is given, and can change much with that order.", "The remaining notes are on the crystal's structure and ground state.", "r²SCAN puts the magnetic metals Cr, Fe and Co too low in energy beside many of their compounds, so one that has been made can seem unstable, most of all where that element is among its competing phases.", "r²SCAN can give a metal moments that are too large, or that the real one lacks, and can choose the wrong order."], "structure": {"cell": {"a": 3.913, "c": 11.678}, "sites": [["Hf", "1a", 0, 0, 0], ["Fe", "2g", 0, 0, 0.3391], ["Pd", "1c", 0.5, 0.5, 0], ["Pd", "2e", 0, 0.5, 0.5], ["Pd", "2h", 0.5, 0.5, 0.3358], ["Pd", "4i", 0, 0.5, 0.1723]], "relaxed_in": "r²SCAN", "starting_structure": "a calculated one from the Alexandria database"}, "values": {"plasma_frequency_eV": 3.77, "rms_fermi_velocity_1e5_m_per_s": 4.59, "resistivity_times_mean_free_path_1e-16_ohm_m2": 19.4, "lowest_plasma_frequency_eV": 3.07, "highest_plasma_frequency_eV": 4.07, "resistivity_times_mean_free_path_along_best_axis_1e-16_ohm_m2": 17.0, "resistivity_times_mean_free_path_along_worst_axis_1e-16_ohm_m2": 26.8, "spin_polarisation_of_current_percent": 51}, "ground_state": {"method": "r²SCAN", "program": "dft", "energy_above_hull_meV_per_atom": 11, "magnetic_order": "ferromagnetic"}, "notes_on_the_results": {"notes": ["The plasma frequency is 4.07 eV in the ab plane and 3.07 along c, with a root mean square of 3.77.", "The resistivity times λ is 17.0 × 10⁻¹⁶ Ω m² in the ab plane and 26.8 along c, with a harmonic mean of 19.4.", "The mean plasma frequency is 3.28 eV for the majority spin and 1.85 eV for the minority spin, which add in squares. In these sums the two spins have 0.14 and 0.24 states per eV and atom, with root-mean-square velocities of 6.63 and 2.83 × 10⁵ m/s. With one relaxation time, the current's spin polarisation is 51%, in favour of the majority spin."]}, "run_times": {"this_property": ["r²SCAN single point with band energies, 16 runs (12 atoms, 648 k-points, spin-polarised): from 25 s (bands at 56 k-points) to 73 s (bands at 320 k-points) on 16 vCPUs (AMD EPYC), summing to 12 min.", "BoltzTraP2, band interpolation and Boltzmann transport, 5 runs (12 atoms, 19 bands): from 16 s (56 irreducible k-points) to 54 s (1,836 irreducible k-points) on 4 vCPUs (AMD EPYC), summing to 2.2 min.", "Together these used 3.3 vCPU-hours."]}}